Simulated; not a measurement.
{"molecule": "PF2Cl", "what": "The cross section and rate for the ionisation of chlorodifluorophosphine by electrons, with its polarisability, in the gas", "formula": "ClF2P", "about": "Each species is calculated as one molecule in vacuum, in its lowest form found. Molecules are chosen to fill series, and some have never been made.", "series": ["The ions of MF2Cl, in the gas", "The ions of PClX2, in the gas", "The ions of PF2X, in the gas", "The ions of PFₙCl, in the gas", "The ions of PF₃₋ₙClₙ, in the gas"], "method": {"structure": "The lowest form found of the neutral, a singlet, from starts that the learned potential OrbMol-v2 proposed. It was relaxed in ωB97X-D3(BJ), in PySCF.", "cross_section": "The binary-encounter-Bethe (BEB) model of Kim and Rudd (Phys. Rev. A 50, 3954), a formula with no fitted constant, on the binding and kinetic energies of Hartree–Fock orbitals from PySCF 2.15.1. Those are in def2-TZVP. The level with the largest share (94%) of the orbital that ωB97X-D3(BJ)'s ion lacks is moved to ωB97M-V's vertical ionisation energy, as is any that lies above that, and the others keep Hartree–Fock's energies, which are often too deep. The rates depend strongly on those levels, so they're rougher than the peak. It's the total over all the ions that a collision gives, but leaves out excitation followed by autoionisation. Orbitals of like energies are listed together. Atoms beyond Ne have that basis uncontracted, and SBKJC core potentials, after Huo and Kim (Chem. Phys. Lett. 319, 576). Ionisation from those cores is left out.", "on_G₀W₀'s_levels": "The same sum, on ωB97X-D3(BJ)'s orbitals in that basis, with their binding energies from PySCF's G₀W₀ (density-fitted, by analytic continuation), and with no level moved. Each estimates a band of the photoelectron spectrum, without spin–orbit coupling, though beyond about 20 eV a real band often breaks up into satellites. Levels that DFT puts deeper than 40 eV only keep DFT's energies, and are marked so. A level's make-up is Löwdin's, in the free atoms' orbitals.", "dipole_and_polarisability": "ωB97M-V without its VV10 term, in PySCF, with all electrons in x2c-TZVPPall and diffuse functions. The polarisability is the electronic part alone, from the dipole in small static fields."}, "checks_against_measurements": ["On 13 measured peak cross sections of main-group molecules (etchants, CO2 and halides of Si, Ga, Ge and Sn), BEB on Hartree–Fock's levels is off by a mean of 1.54 Å² (20.6%), and it misses the limits that were set beforehand (20% in values, 50% in their differences, and 85% of those with the right sign). Its mean signed error is -9.8%, and its largest is 3.71 Å². Its differences between related molecules are 38% off, and 10 of the 11 that are clearly not zero have the right sign. On those 13, BEB on G₀W₀'s levels is off by 22.7%, and misses the limits too. On 7 more (alcohols, oxides of nitrogen and C2H2), which are too few to judge, the two are off by 12.5% and 20.6%, or 16.1% and 19.5% with a rough value for SiMe4.", "The rates, and the cross sections away from the peak, aren't checked.", "On 240 measured photoelectron bands up to 20 eV, of 50 small closed-shell molecules with no metal (matched in order), G₀W₀ is off by a mean of 0.24 eV (1.6%) and at most 1.0 eV, which passes the limit of 3% that was set beforehand. On 58 measured first bands of closed shells, many with heavy atoms, G₀W₀ is off by a mean of 0.15 eV (1.3%) and at most 0.5 eV, which passes the limit of 3% that was set beforehand. Radicals' aren't checked.", "On 16 measured polarisabilities (of hydrides, halides, three metallocenes and OsO4), ωB97M-V is off by a mean of 0.31 Å³ (3.6%), which passes the limit of 6% that was set beforehand, as do its trends. Its mean signed error is -2.2%, and its largest is 0.93 Å³. Its differences between related molecules are 11% off, and 23 of the 23 that are clearly not zero have the right sign."], "vertical_ionisation_energy_eV": {"ωB97M-V": 11.36, "PBE0-D3(BJ)": 11.22, "r²SCAN-D4": 11.06, "B2GP-PLYP-D3(BJ)": 11.32, "CCSD(T)": 11.43}, "Hartree–Fock_orbitals_[binding_eV,kinetic_eV,electrons]": [[11.8, 30.0, 2, "moved to the ionisation energy"], [13.6, 26.9, 4], [17.0, 42.5, 2], [18.4, 88.9, 2], [19.2, 83.7, 2], [20.4, 71.1, 4], [21.2, 77.0, 2], [24.3, 57.8, 2], [31.0, 15.8, 2], [44.5, 104.8, 2], [45.5, 96.2, 2], [716.8, 1013.4, 4]], "BEB_cross_section_Å²": {"12 eV": 0.0638, "15 eV": 0.56, "20 eV": 1.76, "30 eV": 4.07, "50 eV": 6.34, "70 eV": 7.08, "100 eV": 7.2, "200 eV": 6.09, "500 eV": 3.78, "1000 eV": 2.34}, "its_peak": {"eV": 90, "Å²": 7.23}, "BEB_rate_coefficient_for_Maxwellian_electrons_m³_per_s": {"kT = 2 eV": {"value": 7.6e-17, "with_the_methods'_highest_and_lowest_ionisation_energies": [7.4e-17, 8.6e-17]}, "kT = 3 eV": {"value": 8e-16, "with_the_methods'_highest_and_lowest_ionisation_energies": [7.8e-16, 8.6e-16]}, "kT = 5 eV": {"value": 6.4e-15, "with_the_methods'_highest_and_lowest_ionisation_energies": [6.3e-15, 6.7e-15]}, "kT = 10 eV": {"value": 4e-14, "with_the_methods'_highest_and_lowest_ionisation_energies": [4e-14, 4.1e-14]}}, "on_G₀W₀'s_levels": {"G₀W₀_levels_[binding_eV,kinetic_eV,electrons,make-up]": [[11.4, 34.8, 2, "30% Cl 3p, 28% P 3p"], [12.9, 30.1, 4, "87% Cl 3p"], [15.8, 54.8, 2, "48% F 2p, 35% Cl 3p"], [16.1, 89.6, 2, "97% F 2p"], [16.8, 82.8, 2, "96% F 2p"], [18.1, 63.8, 4, "73% F 2p"], [19.1, 77.9, 2, "84% F 2p"], [21.8, 55.3, 2, "51% F 2p, 24% P 3s"], [26.3, 16.4, 2, "77% Cl 3s"], [38.2, 105.6, 2, "89% F 2s"], [39.2, 94.3, 2, "79% F 2s"], [674.9, 1012.8, 4, "100% F 1s", "DFT's"]], "BEB_cross_section_Å²": {"12 eV": 0.0508, "15 eV": 0.648, "20 eV": 2.11, "30 eV": 4.74, "50 eV": 7.23, "70 eV": 8.01, "100 eV": 8.11, "200 eV": 6.82, "500 eV": 4.21, "1000 eV": 2.6}, "its_peak": {"eV": 88, "Å²": 8.15}, "BEB_rate_coefficient_for_Maxwellian_electrons_m³_per_s": {"kT = 2 eV": 8.6e-17, "kT = 3 eV": 9.2e-16, "kT = 5 eV": 7.5e-15, "kT = 10 eV": 4.6e-14}, "agreement": "Its first level, at 11.43 eV, is 1% above ωB97M-V's vertical ionisation energy. Its peak is 13% above that on Hartree–Fock's levels, and its rate at kT = 3 eV is 16% above theirs."}, "in_ωB97M-V": {"dipole_moment_D": 0.96, "mean_polarisability_Å³": 6.04}, "atoms_in_ωB97X-D3(BJ)_Å": "P 0.000 0.000 0.000; F 1.321 -0.737 -0.452; F 0.639 1.416 0.281; Cl -0.091 -0.682 1.920", "run_times": ["ωB97X-D3(BJ) relaxations of a neutral species, with its vibrations, and its single points in four functionals and with spin–orbit coupling, and its ions at that structure, its Hartree–Fock orbitals and its dipole in small fields, in PySCF (4 atoms): 68 s on 4 vCPUs (AMD EPYC).", "ωB97X-D3(BJ) single points of a neutral and its cation, with the neutral's Hartree–Fock orbitals and G0W0 levels, in PySCF (4 atoms): 22 s on 4 vCPUs (AMD EPYC)."]}